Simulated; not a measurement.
{"formula": "BaAg4In2", "space_group": "I4/mcm", "property": "optical response and colour of a metal", "method": {"name": "r²SCAN", "program": "dft", "known_error": "In our tests on 21 metals, its reflectance near 633 nm missed the measured one by 4 percentage points in the median, but by 19 to 28 in copper, TiN and AuAl₂, and in an earlier test by 38 in VN."}, "notes": ["The spectrum is that of independent particles, without local fields or spin–orbit coupling. The free electrons' damping isn't calculated, but taken as 0.1 eV. The transitions between bands are smeared by 0.1 eV, and their lifetimes, which would smooth peaks and dips, are left out.", "A reflectance is a flat surface's at normal incidence, and the colour is that of its mirror reflection in daylight. They and ε are means over polarisations. The film is free-standing and has that mean ε, and the sunlight is AM1.5G. The sphere is far smaller than the wavelength, and a value for a range is a mean over photon energy. The dip is the lowest clear local minimum from 390 to 750 nm, and its place is only rough.", "r²SCAN puts the filled d bands of Ag too high, so any transitions from them begin too low, in a true metal by some tenths of an eV.", "The lowest plasmon is taken as the first energy at which ε₁ rises through zero with an ε₂ under 2, or under 5 if that zero is sharp. The strongest peak of energy loss can lie far higher. Over 8 eV ε₁ often grazes zero, so the plasmon can be many eV wide, and another zero could have counted. Its energy hasn't been tested against measurement."], "structure": {"cell": {"a": 8.817, "c": 8.528}, "sites": [["Ba", "4a", 0, 0, 0.25], ["Ag", "16l", 0.1429, 0.6429, 0.1644], ["In", "8h", 0.3456, 0.8456, 0]], "relaxed_in": "r²SCAN", "starting_structure": "a calculated one from the Alexandria database"}, "values": {"unscreened_plasma_energy_of_free_electrons_eV": 4.97, "least_unscreened_plasma_energy_over_polarisations_eV": 4.68, "polarisation_of_plasmon_and_onset": "along c", "lowest_plasmon_eV": 8.83, "interband_onset_eV": null, "reflectance_percent": {"450 nm": 58, "550 nm": 57, "633 nm": 51, "650 nm": 51}, "permittivity_at_633_nm": {"ε1": -1.8, "ε2": 13}, "dip_in_reflectance": {"wavelength_nm": 650, "reflectance_percent": 51}, "interband_ε2": {"0.5 eV": 52, "0.75 eV": 27, "1 eV": 22, "1.25 eV": 17, "1.5 eV": 13, "2 eV": 14, "3 eV": 8.3, "5 eV": 3.9}, "plasmonic_quality_−ε1/ε2_at_633_nm": 0.13, "colour_CIELAB": {"L*": 80, "a*": -4, "b*": -1, "C*": 4}, "sunlight_absorbed_by_an_opaque_piece_percent": 36, "daylight_through_a_10_nm_film_percent": 28, "width_of_hyperbolic_range_eV": 0.0, "absorption_of_a_small_sphere_in_water_um2_per_um3": {"400 to 700 nm": 22, "700 to 1350 nm": 7.4}, "mean_interband_ε2_from_800_to_2500_nm": 23}, "ground_state": {"method": "r²SCAN", "program": "dft", "energy_above_hull_meV_per_atom": 31, "magnetic_order": "none"}, "notes_on_the_results": {"notes": ["The free electrons' plasma energy is 4.97 eV (4.7 across c and 5.5 along c). The plasmon is given for light polarised along c, where the crystal conducts best. That polarisation's ε₁ first rises through zero at 1.78 eV, but with an ε₂ of 9.2 that is too damped to count as a plasmon. The lowest zero that is sharp, or has little loss, is the plasmon at 8.83 eV.", "Up to 8 eV, the mean ε₂ of the transitions between bands has a local peak of 16 at 2.2 eV. For light polarised along c, the ε₂ of the transitions between bands is already over 1 at 0.3 eV, the lowest energy that is looked at, so no onset is given. A clear window, in which it stays under 1 just above the plasmon, is looked for only where the plasmon lies under 5 eV.", "At 633 nm, by axis, ε is −5.4 + 14i across c and 5.3 + 12i along c. Depending on the polarisation, it reflects 57% across c and 39% along c, a contrast of 18 points.", "The absorption of a small sphere of it in water has no strong, clear peak between 0.5 and 5 eV, but rises to 125 μm² per μm³ by 5 eV. The sphere's plasmon needs ε₁ near −3.5 and a small ε₂.", "From 1.79 eV to 2.31 eV, ε₁ is negative for one polarisation and positive for another, and that is the widest of several such stretches. But to count as hyperbolic it has to be larger in size than ε₂ in both, and no such range is 0.05 eV wide. Within that stretch it comes nearest at 1.93 eV, where ε is −5.5 + 14i across c and 4.4 + 11i along c."]}, "run_times": {"this_property": ["r²SCAN single point with independent-particle optics (14 atoms, 192 k-points, 217 bands, k·p interpolation between the k-points): 3.0 min on 4 vCPUs (Intel Xeon)."]}}